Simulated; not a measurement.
{"material": "amorphous Nb₀.₈Mg₀.₂O₁.₈₉N₀.₂₁ on 4H-SiC", "family": "amorphous insulators on GaN and silicon carbide", "design": {"channel": "4H-SiC", "host": "Nb", "guest": "Mg", "share": 0.2, "nitrogen": 0.1}, "what": "one cell of amorphous Nb₀.₈Mg₀.₂O₁.₈₉N₀.₂₁", "formula": "Mg7Nb27N7O64", "method": "Quenched from the melt with the learned potential PET-MAD, which also gave the vibrations, and relaxed with its cell in r²SCAN (our DFT code). The gap with vibrations is from one snapshot, so its difference from the gap at rest is noisy. A gap is at Γ. It passes over one filled level for every 20 anions, and up to as many empty ones that are spread over fewer than ten atoms. The optical permittivity is from r²SCAN in VASP.", "check_against_measurements": {"summary": "Barriers for holes were compared with 18 photoemission values from three groups, mostly of simple oxides on GaN. A change of insulator within one group's values was 0.63 eV off, against 1.03 eV for predicting no change, but among the metal oxides alone it was hardly better than predicting no change. Barriers for electrons failed the same check (1.6 eV off, no better than no change), and oxynitrides, the interface's own dipole and the other properties are unchecked.", "properties": {"barrier for holes": {"bar": "missed, with an error in a change of 0.63 eV, where 0.5 was allowed and predicting no change gives 1.03", "least_change_taken_as_resolved": "0.65 eV"}}, "failed": {"barrier for electrons": "an error in a change of 1.63 eV, against a bar of 0.50 and 1.60 for predicting no change"}}, "known_limit": "Against 12 measured cases on GaN and SiC, ten of this method's conduction edges were within about 0.8 eV, as often high as low. MgO's was about 3 eV too low, and that of an oxide of Al and Ti 1.5 eV too high. So a change in the barrier for electrons between insulators was no better than predicting none.", "caveats": ["By our own rule, a cell is partly crystallised if its cations' strongest Bragg peak is over half a perfect crystal's. Glassy ones have 0.15 to 0.4 of it, and some lie between.", "The hybrid's gaps of these glasses can miss those of real films by about 2 eV either way. Silica's is 9.9 eV against a measured 8.9 (Afanas'ev and Stesmans, 2000), and MgO's barriers on GaN are 2.3 eV for holes and 0.1 for electrons, against a measured 1.2 and 2.8 (Supardan and colleagues, 2019)."], "quench_ps": 14.7, "partly_crystallised": false, "gap_ev": {"r2scan": 3.165, "hse06": 4.096, "dielectric_dependent_pbe0": 4.89, "dielectric_dependent_pbe0_with_vibrations": 4.651}, "cations": {"Mg": {"anions_around": 4.571, "median_bond_angstrom": 2.002}, "Nb": {"anions_around": 5.556, "median_bond_angstrom": 1.975}}, "largest_force_left_ev_angstrom": 0.037, "structure_from_learned_potential": {"lattice_angstrom": [[11.839, 0.0, 0.0], [0.0, 11.839, 0.0], [0.0, 0.0, 11.839]], "sites_fractional": [["Nb", 0.7915, 0.6636, 0.3255], ["O", 0.0102, 0.9639, 0.0052], ["Nb", 0.2671, 0.9201, 0.3135], ["Nb", 0.6302, 0.348, 0.7122], ["Mg", 0.4741, 0.7714, 0.6162], ["O", 0.6605, 0.4207, 0.171], ["O", 0.9245, 0.942, 0.2206], ["Nb", 0.054, 0.2481, 0.43], ["O", 0.6067, 0.709, 0.6912], ["O", 0.7783, 0.061, 0.0515], ["Nb", 0.0684, 0.5265, 0.7095], ["O", 0.9752, 0.0168, 0.6358], ["N", 0.7285, 0.0493, 0.6041], ["O", 0.4593, 0.7011, 0.1216], ["O", 0.0013, 0.4444, 0.8336], ["O", 0.1927, 0.6243, 0.4772], ["O", 0.1772, 0.3335, 0.4407], ["Nb", 0.1912, 0.1771, 0.1407], ["O", 0.1366, 0.6163, 0.2412], ["N", 0.8035, 0.8393, 0.6242], ["O", 0.8213, 0.5393, 0.3992], ["Nb", 0.1731, 0.9172, 0.0229], ["O", 0.0856, 0.8275, 0.5804], ["Mg", 0.0379, 0.6843, 0.5018], ["Mg", 0.861, 0.0677, 0.3072], ["O", 0.3286, 0.1999, 0.2183], ["Nb", 0.0849, 0.9857, 0.5162], ["O", 0.8504, 0.8666, 0.8357], ["O", 0.9891, 0.0783, 0.4177], ["O", 0.3277, 0.7833, 0.6908], ["O", 0.4233, 0.6987, 0.4812], ["O", 0.1559, 0.1355, 0.5245], ["O", 0.7563, 0.3196, 0.8648], ["O", 0.507, 0.487, 0.0462], ["Mg", 0.2832, 0.3788, 0.562], ["N", 0.5242, 0.2999, 0.3186], ["O", 0.2013, 0.6058, 0.0343], ["Nb", 0.3133, 0.0989, 0.5917], ["Mg", 0.0448, 0.3633, 0.971], ["O", 0.9659, 0.2869, 0.562], ["O", 0.0731, 0.2138, 0.2446], ["O", 0.7072, 0.3745, 0.4417], ["Nb", 0.1869, 0.8256, 0.7155], ["Nb", 0.6617, 0.2623, 0.2093], ["O", 0.2604, 0.9674, 0.4639], ["Nb", 0.7413, 0.7387, 0.7565], ["O", 0.6932, 0.6437, 0.1772], ["N", 0.1127, 0.7929, 0.1322], ["Nb", 0.2824, 0.6963, 0.144], ["O", 0.9081, 0.6772, 0.194], ["O", 0.2968, 0.7622, 0.2993], ["O", 0.8077, 0.218, 0.2443], ["O", 0.3089, 0.8396, 0.0702], ["Nb", 0.0553, 0.6007, 0.1085], ["Nb", 0.8603, 0.9456, 0.9781], ["O", 0.7475, 0.9822, 0.3855], ["O", 0.0065, 0.4522, 0.1117], ["N", 0.6569, 0.2508, 0.0424], ["O", 0.5656, 0.548, 0.3403], ["O", 0.3175, 0.2389, 0.6434], ["Nb", 0.004, 0.8202, 0.2541], ["O", 0.1105, 0.6779, 0.7394], ["O", 0.1862, 0.0046, 0.2075], ["O", 0.7001, 0.7085, 0.9186], ["Nb", 0.5572, 0.4118, 0.4277], ["Nb", 0.8706, 0.4131, 0.5223], ["N", 0.77, 0.3986, 0.6558], ["O", 0.942, 0.6506, 0.9879], ["O", 0.6452, 0.9506, 0.7958], ["O", 0.4193, 0.0311, 0.6902], ["O", 0.5826, 0.116, 0.2296], ["Nb", 0.6399, 0.4073, 0.9909], ["O", 0.9249, 0.2581, 0.0276], ["Nb", 0.4497, 0.1476, 0.3106], ["Mg", 0.9444, 0.3191, 0.202], ["O", 0.9236, 0.7436, 0.3887], ["Nb", 0.7923, 0.6681, 0.0371], ["N", 0.9729, 0.5289, 0.5758], ["Nb", 0.524, 0.5733, 0.1798], ["O", 0.2119, 0.0715, 0.0138], ["O", 0.8032, 0.8301, 0.0645], ["O", 0.4061, 0.9861, 0.2887], ["Nb", 0.5837, 0.0373, 0.6895], ["O", 0.1725, 0.2908, 0.0423], ["O", 0.1972, 0.9858, 0.6646], ["Nb", 0.8011, 0.1964, 0.9592], ["O", 0.8481, 0.0843, 0.8492], ["O", 0.6921, 0.752, 0.4112], ["O", 0.3636, 0.5644, 0.2385], ["O", 0.1969, 0.456, 0.6766], ["O", 0.7674, 0.5032, 0.9838], ["O", 0.5755, 0.4302, 0.8398], ["O", 0.83, 0.6166, 0.7509], ["Mg", 0.8355, 0.4648, 0.8152], ["O", 0.3837, 0.4646, 0.4587], ["O", 0.0971, 0.879, 0.3725], ["Nb", 0.7038, 0.8931, 0.4996], ["O", 0.5567, 0.9127, 0.5624], ["O", 0.5991, 0.1919, 0.7372], ["O", 0.175, 0.8642, 0.8748], ["Nb", 0.3274, 0.608, 0.4089], ["O", 0.5341, 0.3802, 0.5915], ["O", 0.9447, 0.354, 0.3673], ["Nb", 0.8376, 0.9834, 0.7005], ["O", 0.4212, 0.1323, 0.4662]]}, "structure_after_r2scan": {"lattice_angstrom": [[11.641, 0.0, 0.006], [0.0, 12.274, 0.039], [0.006, 0.039, 11.387]], "sites_fractional": [["Nb", 0.7825, 0.6594, 0.3326], ["O", 0.0152, 0.9502, 0.9881], ["Nb", 0.2684, 0.9272, 0.2969], ["Nb", 0.626, 0.3379, 0.713], ["Mg", 0.4818, 0.7767, 0.6082], ["O", 0.7169, 0.4081, 0.1764], ["O", 0.9252, 0.9139, 0.1962], ["Nb", 0.0523, 0.2433, 0.4303], ["O", 0.6174, 0.7129, 0.6758], ["O", 0.8062, 0.0611, 0.0858], ["Nb", 0.0797, 0.5302, 0.7142], ["O", 0.974, 0.0196, 0.6423], ["N", 0.7296, 0.043, 0.5942], ["O", 0.4357, 0.6949, 0.0874], ["O", 0.0031, 0.4522, 0.8365], ["O", 0.1875, 0.6359, 0.4911], ["O", 0.1786, 0.3226, 0.4484], ["Nb", 0.1952, 0.1841, 0.1304], ["O", 0.1144, 0.6366, 0.2462], ["N", 0.814, 0.8438, 0.6181], ["O", 0.7979, 0.5383, 0.418], ["Nb", 0.1785, 0.931, 0.0204], ["O", 0.078, 0.8352, 0.5804], ["Mg", 0.0297, 0.6888, 0.5222], ["Mg", 0.8674, 0.0531, 0.2718], ["O", 0.3387, 0.1936, 0.2007], ["Nb", 0.0811, 0.9864, 0.5127], ["O", 0.8415, 0.866, 0.8425], ["O", 0.993, 0.075, 0.4043], ["O", 0.3317, 0.787, 0.6792], ["O", 0.431, 0.6929, 0.4788], ["O", 0.1432, 0.1359, 0.5384], ["O", 0.7687, 0.3175, 0.8743], ["O", 0.5211, 0.473, 0.0705], ["Mg", 0.2857, 0.3736, 0.5716], ["N", 0.5018, 0.3124, 0.3107], ["O", 0.1964, 0.6086, 0.0337], ["Nb", 0.3057, 0.1018, 0.5955], ["Mg", 0.0474, 0.3613, 0.9671], ["O", 0.9567, 0.2813, 0.5622], ["O", 0.0799, 0.2226, 0.2436], ["O", 0.697, 0.3515, 0.4131], ["Nb", 0.1907, 0.8262, 0.7131], ["Nb", 0.6863, 0.2793, 0.2595], ["O", 0.2541, 0.9857, 0.4506], ["Nb", 0.751, 0.7394, 0.7497], ["O", 0.6768, 0.6427, 0.1738], ["N", 0.1163, 0.7974, 0.1223], ["Nb", 0.271, 0.7094, 0.1443], ["O", 0.8942, 0.67, 0.1902], ["O", 0.2916, 0.7695, 0.3064], ["O", 0.8278, 0.2118, 0.2607], ["O", 0.3099, 0.8651, 0.1037], ["Nb", 0.0474, 0.5985, 0.101], ["Nb", 0.858, 0.9393, 0.9972], ["O", 0.7678, 0.9645, 0.3692], ["O", 0.0095, 0.4535, 0.1081], ["N", 0.6656, 0.2443, 0.0585], ["O", 0.556, 0.5445, 0.3339], ["O", 0.3101, 0.2349, 0.6538], ["Nb", 0.0084, 0.8021, 0.2539], ["O", 0.1097, 0.6815, 0.7313], ["O", 0.1777, 0.0152, 0.1993], ["O", 0.6907, 0.7043, 0.9092], ["Nb", 0.5355, 0.414, 0.4224], ["Nb", 0.8761, 0.4142, 0.5202], ["N", 0.7627, 0.3994, 0.652], ["O", 0.9397, 0.6553, 0.9816], ["O", 0.6378, 0.9512, 0.792], ["O", 0.413, 0.0351, 0.698], ["O", 0.6076, 0.1297, 0.2725], ["Nb", 0.6547, 0.3918, 0.0013], ["O", 0.9338, 0.255, 0.0329], ["Nb", 0.4567, 0.1489, 0.3116], ["Mg", 0.9463, 0.3242, 0.2001], ["O", 0.9213, 0.7288, 0.394], ["Nb", 0.7839, 0.6651, 0.0323], ["N", 0.9822, 0.5194, 0.5776], ["Nb", 0.5122, 0.5867, 0.1714], ["O", 0.2043, 0.0818, 0.9978], ["O", 0.7806, 0.8222, 0.0629], ["O", 0.4095, 0.9958, 0.2821], ["Nb", 0.578, 0.0349, 0.6817], ["O", 0.1837, 0.2979, 0.0323], ["O", 0.1977, 0.9805, 0.6643], ["Nb", 0.8016, 0.1913, 0.9752], ["O", 0.8297, 0.0714, 0.8652], ["O", 0.6859, 0.7533, 0.4093], ["O", 0.3501, 0.5818, 0.2401], ["O", 0.2113, 0.4601, 0.69], ["O", 0.7666, 0.5073, 0.9766], ["O", 0.5717, 0.4071, 0.8509], ["O", 0.8394, 0.62, 0.7434], ["Mg", 0.834, 0.4691, 0.8099], ["O", 0.3718, 0.4701, 0.461], ["O", 0.0947, 0.8799, 0.3655], ["Nb", 0.7091, 0.8986, 0.4946], ["O", 0.5519, 0.917, 0.5533], ["O", 0.6073, 0.1856, 0.7288], ["O", 0.2013, 0.8605, 0.8777], ["Nb", 0.3203, 0.615, 0.4145], ["O", 0.5228, 0.3694, 0.5901], ["O", 0.9511, 0.3652, 0.3671], ["Nb", 0.8339, 0.9822, 0.7055], ["O", 0.422, 0.1373, 0.4713]]}, "run_times": ["r²SCAN and HSE06 on the channel's crystal in our DFT code (8 atoms): 8 s on 16 vCPUs (Intel Xeon).", "melt, quench and vibrations of the glass with PET-MAD, 6 runs (105 atoms): 1,628 to 2,137 s each on 4 vCPUs (AMD EPYC).", "r²SCAN relaxation of the glass in our DFT code, 6 runs (105 atoms): 255 to 582 s each on 16 vCPUs (AMD EPYC, Intel Xeon).", "levels of the glass in our DFT code, once with HSE06 and twice with dielectric-dependent PBE0, 6 runs (105 atoms): 247 to 848 s each on 16 vCPUs (AMD EPYC, Intel Xeon).", "melt and quench of the insulator on the channel with PET-MAD, 10 runs (272 atoms): 800 to 2,025 s each on 16 vCPUs (AMD EPYC, Intel Xeon).", "r²SCAN relaxation of the stack in our DFT code, 10 runs (368 atoms): 185 to 612 s each on 16 vCPUs (AMD EPYC, Intel Xeon)."]}